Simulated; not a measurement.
{"formula": "TlBaYBr6", "space_group": "P-31c", "property": "orbital make-up of the electronic states", "method": {"name": "r²SCAN+rVV10, with Löwdin's projections of the states", "program": "our DFT code", "known_error": "In our tests on 61 crystals, our DFT code and VASP agreed within 0.05 eV on a centre and 1 point on a share nine times in ten, but another choice of orbitals often changes a share by 10 to 60% of itself, and typically moves a centre by 0.1 eV, or by 0.3 for an early metal's d and 0.7 for a metal's p."}, "notes": ["Our DFT code projects the states on free atoms' orbitals, made orthogonal by Löwdin's method, and our own script averages over energy, so counts and shares are approximate.", "A shell's centre is the mean energy of the middle 80% of its filled states, over all its element's atoms, and its marks are the means around their 10% and 90% points. Its count includes its share of the bonds, so a formally empty shell has one too.", "Energies are from the valence-band top, and states are counted down to −17 eV. A shell may have gaps between its marks, so its centre is a mean and needn't be a level. Weight in a distant band can pull a mark far out, and the centre too.", "The shares of the highest filled and the lowest empty state are means over any states that are degenerate with them. Those within 0.3 eV can differ, since a flatter band nearby can outweigh that state.", "The rest of the states lies in shells that aren't named, such as most elements' outer s, or in no orbital, as between the atoms. Most metals' empty p shells aren't projected on, so their neighbours' counts and shares take in part of that weight.", "The empty d shell of Ba is projected on for the shares, and not for the counts.", "The d shells of Ba and Y are wide enough to take in part of the neighbours' states, so their weight in the filled states can be too high.", "These states are calculated without spin–orbit coupling, which would split Ba 5p, Br 4p and Tl 6p.", "The remaining notes are on the crystal's structure and ground state.", "The gap of a halide in r²SCAN+rVV10 is typically 25 to 35% too narrow, by our tests.", "With spin–orbit coupling a gap in r²SCAN+rVV10 is usually too narrow, so it needn't be nearer the real one than the gap without."], "values": {"filled_shells": {"Tl 6s": {"electrons_per_atom": 2.0, "centre_eV": -3.32, "lower_mark_eV": -4.4, "upper_mark_eV": -0.4}, "Tl 6p": {"electrons_per_atom": 0.8, "centre_eV": null, "lower_mark_eV": null, "upper_mark_eV": -1.3}, "Ba 5p": {"electrons_per_atom": 6.0, "centre_eV": -11.69, "lower_mark_eV": -12.3, "upper_mark_eV": -11.7}, "Y 4d": {"electrons_per_atom": 1.7, "centre_eV": null, "lower_mark_eV": null, "upper_mark_eV": -1.4}, "Br 4p": {"electrons_per_atom": 5.5, "centre_eV": -1.65, "lower_mark_eV": -2.6, "upper_mark_eV": -0.8}}, "shares_within_0.3_eV_of_the_valence_band_top_percent": {"Br 4p": 73, "Tl 6s": 24, "Y 4d": 1, "Ba 5d": 1, "the rest": 2}, "shares_within_0.3_eV_of_the_conduction_band_bottom_percent": {"Y 4d": 61, "Tl 6p": 20, "Ba 5d": 8, "Br 4p": 5, "the rest": 6}, "shares_of_the_highest_filled_state_percent": {"Br 4p": 74, "Tl 6s": 25, "the rest": 1}, "shares_of_the_lowest_empty_state_percent": {"Y 4d": 60, "Tl 6p": 27, "Ba 5d": 6, "Br 4p": 3, "the rest": 4}}, "structure": {"cell": {"a": 7.904, "c": 12.849}, "sites": [["Tl", "2b", 0, 0, 0], ["Ba", "2c", "1/3", "2/3", 0.25], ["Y", "2d", "2/3", "1/3", 0.25], ["Br", "12i", 0.0398, 0.3809, 0.6251]], "relaxed_in": "r²SCAN+rVV10", "starting_structure": "a calculated one from the Alexandria database"}, "ground_state": {"method": "r²SCAN+rVV10", "program": "our DFT code", "energy_above_hull_meV_per_atom": 74, "magnetic_order": "none"}, "notes_on_the_results": {"notes": ["Part of Tl 6p lies far down, among the s bands, which pull its lower mark down to −13.9 eV, and can pull its centre too, which comes out at −4.28 eV, so neither is given as a value.", "Part of Y 4d lies far down, among the s bands, which pull its lower mark down to −13.3 eV, and can pull its centre too, which comes out at −3.17 eV, so neither is given as a value.", "The highest energy at which Ba 5p holds most of the states is −11.65 eV, and the next band begins 1.80 eV above that."]}, "run_times": {"this_property": ["Our DFT code, r²SCAN+rVV10 single point with density of states, 2 runs (18 atoms, 48 k-points, 320-point k-mesh for the density of states): 17 to 26 s each on 16 vCPUs.", "Of these, the runs added for the analysis of the shells (methods run: r²SCAN+rVV10) used 6.9 vCPU-minutes.", "Of these, the runs added for the analysis of the band edges (methods run: r²SCAN+rVV10) used 4.5 vCPU-minutes.", "A calculation may also rest on runs that weren't added for it."]}}